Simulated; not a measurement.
{"formula": "In2Sn3S7", "space_group": "P2_1/m", "property": "band gap", "method": {"name": "HSE06, without phonons or spin–orbit coupling, but for the values that name the coupling", "program": "dft", "known_error": "In our tests on 150 semiconductors to which it gave 1 to 4 eV, HSE06 missed the measured gap by 0.3 eV on average, and was up to about 1 eV too narrow in ionic ones."}, "notes": ["The change that spin–orbit coupling makes to the gap is from HSE06 made self-consistent with it.", "Coordinates of k are in the reciprocal axes of the conventional cell."], "structure": {"cell": {"a": 11.529, "b": 3.791, "c": 13.237, "beta": 105.67}, "sites": [["In", "2e", 0.0193, 0.25, 0.1247], ["In", "2e", 0.9717, 0.25, 0.6095], ["Sn", "2e", 0.302, 0.25, -0.0152], ["Sn", "2e", 0.3414, 0.25, 0.7202], ["Sn", "2e", 0.3894, 0.25, 0.389], ["S", "2e", 0.1053, 0.25, 0.8191], ["S", "2e", 0.1555, 0.25, 0.3275], ["S", "2e", 0.5892, 0.25, 0.734], ["S", "2e", 0.6037, 0.25, 0.1266], ["S", "2e", 0.6195, 0.25, 0.475], ["S", "2e", 0.8603, 0.25, 0.9394], ["S", "2e", 0.8833, 0.25, 0.4104]], "relaxed_in": "r²SCAN", "starting_structure": "a calculated one from the Materials Project"}, "values": {"band_gap_eV": 1.02, "gap_type": "direct", "valence_top_at": "Γ", "conduction_bottom_at": "Γ", "least_direct_gap_eV": 1.02, "band_gap_with_spin_orbit_eV": 1.02, "least_direct_gap_with_spin_orbit_eV": 1.02}, "ground_state": {"method": "r²SCAN", "program": "dft", "energy_above_hull_meV_per_atom": 41, "band_gap_eV": 0.69, "band_gap_with_spin_orbit_eV": 0.69, "magnetic_order": "none"}, "notes_on_the_results": {"notes": ["The valence bands are as high at a point near k = (0.21, 0, −0.17), to within 0.01 eV."]}, "run_times": {"this_property": ["HSE06 single point with band energies (24 atoms, 36 k-points, bands at 3 k-points): 42 s on 32 vCPUs (AMD EPYC).", "HSE06 single point with band energies (24 atoms, 15 k-points, bands at 2 k-points): 39 s on 16 vCPUs (AMD EPYC).", "HSE06+SOC single point with band energies (24 atoms, 15 k-points, bands at 2 k-points): 9.3 min on 8 vCPUs (AMD EPYC).", "Together these used 1.8 vCPU-hours."]}}